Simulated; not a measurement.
{"formula": "Cs4Mg3H10", "space_group": "Cmce", "property": "point defect", "of": {"defect": "K on Cs's site", "site": ["Cs", "8f", 0, 0.0464, 0.3609]}, "method": {"name": "HSE06 supercell at one k-point, with the atoms held where r²SCAN left them after a search in PBEsol, and corrected for its size", "program": "VASP 6.6.1, with our DFT code for the band gap and the permittivities, and pydefect 0.10.1 for the correction"}, "notes": ["An electron that might trap itself beside it wasn't sought. This K has no valence electron left to give once the defect's charge is 0, so at +2 the further holes are on the host's atoms. Only the nearest neighbours are listed, so longer bonds may be left out.", "The remaining notes are on the crystal's structure and ground state.", "The measured crystal that matches it was made under high pressure, and may be only metastable at normal pressure.", "The gap in r²SCAN is typically 20 to 30% too narrow, by our tests."], "caution": "Some of these results are doubtful; see the notes after them.", "values": {"host_band_gap_eV": 4.27, "stable_charges": [2, 0], "transition_levels": [{"charges": "+2/0", "above_valence_band_eV": 1.28, "below_conduction_band_eV": 2.99}]}, "structure": {"cell": {"a": 6.236, "b": 14.729, "c": 13.708}, "sites": [["Cs", "8f", 0, 0.0464, 0.3609], ["Cs", "8f", 0, 0.2459, 0.1056], ["Mg", "4a", 0, 0, 0], ["Mg", "8f", 0, 0.1168, 0.8441], ["H", "8e", 0.25, 0.3918, 0.25], ["H", "8f", 0, 0.0235, 0.1416], ["H", "8f", 0, 0.2553, 0.3535], ["H", "16g", 0.2056, 0.0945, 0.9603]], "relaxed_in": "r²SCAN", "starting_structure": "a measured one, of the deuterated compound, from the Crystallography Open Database"}, "ground_state": {"method": "r²SCAN", "program": "our DFT code", "energy_above_hull_meV_per_atom": 0, "magnetic_order": "none"}, "notes_on_the_results": {"notes": ["Charges from +2 to −2 were calculated, in a supercell of 102 atoms whose images lie 11.9 Å apart. There, at one mean-value k-point, away from Γ, VASP relaxed 18 defect structures with PBEsol, and then, with r²SCAN, the best at each charge that the defect held. A relaxation stops, often at its first step in the second functional, once it is predicted to gain under 4 meV more in the first or 8 meV in the second, and that gain is counted. One that runs out of steps may have up to 50 meV left. The size correction (after Kumagai and Oba) uses a static permittivity of 7.1 to 9.8 by axis. Of two sites it is on the one that is lowest at a charge of 0, by 0.12 eV in PBEsol. Its other charges were started only there, and on another site its levels may differ.", "VASP then ran HSE06 on five of the defect's structures and on the perfect cell, with the atoms held. Those are the states that were stable in r²SCAN or might become so, and the hybrid hasn't tested any other charge. The valence-band top is the perfect cell's highest level, moved by r²SCAN's step from its k-point to the true top, and the gap of 4.3 eV is HSE06's by our DFT code.", "As the Fermi level rises through the gap, the defect's charge goes from +2 to 0. (+2/0) lies 1.28 eV above the valence-band top and 2.99 eV below the conduction-band bottom. It takes more than one electron at once (negative U), and there the charge +1 lies 0.76 eV higher. No negative state was found to be stable in the gap (though the crossing (0/−1) lies only 0.18 eV inside the conduction band).", "Counting from the valence-band top, the study from r²SCAN's energies, in the same gap, has (+2/0) at 1.25 eV.", "At a charge of 0, it has 10 H at 2.90 to 3.22 Å, where Cs had 10 H at 3.02 to 3.15 Å. At a charge of +2, it has 10 H at 2.76 to 3.27 Å, where Cs had 10 H at 3.02 to 3.15 Å, and lies 0.4 Å off the site, and one H atom has moved 2.5 Å off its site, and two H have formed a bond of 0.78 Å.", "At a charge of +2, HSE06 leaves a force of 0.8 eV/Å, net of any in the perfect cell, on an atom, so that state might gain up to some tenths of an eV by relaxing.", "HSE06 often makes so wide a gap too narrow, by a few tenths of an eV or, in the widest, by over 2 eV, so levels may lie further from one edge or both than is given, and one just inside the true gap may be missed."], "on_the_method": {"known_error": "This sort of defect wasn't checked systematically, but donors' levels deeper than 0.1 eV were 0.3 eV from measured ones on average, and anion vacancies' 0.5 eV."}}, "run_times": {"this_property": ["Our DFT code, r²SCAN single point (34 atoms, 16 k-points): 19 s on 4 vCPUs (Intel Xeon).", "Our DFT code, HSE06 single point with band energies (34 atoms, 12 k-points, bands at 2 k-points): 2.5 min on 16 vCPUs (AMD EPYC).", "Our DFT code, r²SCAN single point with band energies (34 atoms, 40 k-points, bands at 4 k-points): 7 s on 16 vCPUs (AMD EPYC).", "Our DFT code, r²SCAN DFPT Γ-point phonons, permittivity and Born charges with their ground state (34 atoms, 16 k-points, further k-points of its own for the field's response): 74 s on 16 vCPUs (AMD EPYC).", "pydefect, finite-size charge corrections, 37 runs: 2 to 7 s each on 4 vCPUs (AMD EPYC), summing to 1.7 min.", "Its runs, timed or not, include those on the perfect crystal, and the semilocal search for the defect's structures."]}}